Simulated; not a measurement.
{"title": "A matched pair for the selective deposition of HfO₂: HfCl₄, with no inhibitor, on WC(0001) and on SiO₂", "precursor": "HfCl₄ [hafnium tetrachloride]", "series": ["Selective deposition: HfCl₄ [hafnium tetrachloride], with no inhibitor, on two surfaces. The first is each member in turn, and the second is amorphous SiO₂ with 4.1 OH per nm²", "Selective deposition: each precursor, with no inhibitor, on two surfaces. The first is bare WC(0001), ending in W, and the second is amorphous SiO₂ with 4.1 OH per nm²"], "method": "Plane-wave PAW DFT, on periodic slabs. Learned potentials quenched any glass and proposed the poses and paths, and r²SCAN+rVV10 refined the lowest, so it gives the structures, bond lengths and charges. The other functionals' energies are single points on those structures, with hybrids only where the slab has a gap. A lower pose or path may exist, and only a few sorts of first reaction were searched.", "known_errors": "Such calculations failed our test of whether they predict a measured selectivity. A kinetic rule, which we fixed beforehand, turned their energies into a call of growth on one surface, on the other, or with no selectivity. It was right for 22 of 50 published cases (44%), where always saying “no selectivity” is right for 25. Of the 25 selective cases it got 6 and had 3 backwards, and it called 9 of the other 25 selective. Where all the functionals agreed it was right for 19 of 38. On 24 further cases it got 11, as does that same guess. This tests the slabs, the energies and that rule together, and says nothing of any one energy's accuracy. The simpler comparisons of rates that are given here weren't tested themselves, and neither they nor the methods' agreement should be read as a forecast of whether or where a film grows. Each surface is one small, ideal patch, which is taken to stay as it is. A rate is that of the most reactive site that was found, however scarce, so a face with few such sites can seem as reactive as one with many. Steps, grain boundaries, dirt, later reactions, the precursor's decomposition in the gas and the growth of nuclei are left out, so a ratio of first steps' rates isn't a film's selectivity. This method's transition states missed our check against measurements: r²SCAN+rVV10 put 18 of 19, mostly of small molecules on silicon and metals, lower against the gas than experiments do, and was off by 0.38 eV on average (76% of their mean size, or 3.7 decades in a rate at 250 °C), and rev-vdW-DF2 by 0.30 eV (59%). A second check judged r²SCAN+rVV10's mean errors by pass marks that we fixed beforehand. Its measurements are mostly of small molecules, and its desorptions mostly of weakly bound ones, near 200 K. The 55 free-energy barriers to desorption from metals were 22% off, mostly too high, which passes, but is no better than guessing one value for all (rev-vdW-DF2 was 30% off, mostly too low, and misses). Without Au and Ag r²SCAN+rVV10's error is 32%, which would miss. The 31 on bare oxides and graphite were 18% off, which passes (rev-vdW-DF2 was 29% off, and misses). The 20 prefactors of desorption were 1.5 decades off, mostly too high, which only just passes, but is no better than guessing one value for all. The 16 free-energy barriers to a first reaction on metals were 26% off, mostly too low, which misses (rev-vdW-DF2 was 26% off, mostly too low, and misses). The 14 free-energy barriers to a layer's decomposition on metals were 51% off, mostly too high, which misses, and is no better than guessing one value for all (rev-vdW-DF2 was 50% off, and misses). The worst was four times too high, in a perfect layer that left its fragments no free site, and 3 more layers gave no value. The 10 chances that a precursor reacts at a collision were 4.2 decades off, too high in 8, which misses, and is no better than guessing one value for all (rev-vdW-DF2 was 4.0 decades off, too high in 8, and misses). About half of those references are our estimates from the dose that saturates a face, whereas the calculation is for its best site. The 12 chances that H₂ or CH₄ reacts at a collision with a metal were 1.6 decades off, too high in 12, which passes (rev-vdW-DF2 was 1.0 decades off, too high in 10, and passes). The 43 full layers' densities were 27% off, which misses. On metals the outcome was right for 42 of 43 molecules that react on heating, and 18 of 27 that leave whole, which misses. Another 5 of its slowest cases hadn't ended. No rate was checked for a precursor of Mo, Ru or Hf, on a native oxide, or for any precursor on a layer. The SiO₂ slab isn't in its lowest form. The values here count from the slab as it was prepared, unless they say otherwise.", "definitions": "Energies are electronic ones, in eV, with no zero-point term. A binding energy, a top and a reaction energy count from the surface and the molecule apart, and are negative where they lie lower. A reaction's top is its highest saddle, or what stands in for one, and its products may lie higher still. Its barrier is that top above the whole molecule's bound state, as it's given. No barrier was searched between that state and the gas or a path's start, so the desorption barrier is taken as the binding's size. A reaction's values are those of the site where its path was followed, and its product may lie lower at another. A table of the fastest reaction's rates takes each method's own fastest at each temperature. A star marks what is bound to the surface, and ·H a molecule or ligand that has taken up a hydrogen.", "rates": {"about": "Rates are by transition-state theory, from each named method's energies on r²SCAN+rVV10's structures, with a value for each temperature. The spread is the range of the methods' logarithms. rev-vdW-DF2 and optB88-vdW are close kin, so their agreement shows little. Gases are ideal, with their translation, rigid rotation, symmetry number and spin. Calculated vibrations are r²SCAN+rVV10's harmonic ones, of the whole molecule and of the surface's light atoms that it engages. A small imaginary one counts as real, and any under 50 cm⁻¹ is raised to that. Estimated vibrations come from a rule of ours, which turns a gas's rigid motions into soft vibrations and is fitted to calculated ones, so their prefactors are only typical ones. On 919 calculated states, most of them outside that fit, it misses the free energy's thermal part by 12% on average (about 13-fold in a rate at 280 °C), and by far more with bulky ligands, so it's shifted to match a like calculated state where there is one. Every site is taken to cover 0.2 nm², to match the calculated one, to ignore its neighbours and to trap each molecule that strikes it while it's empty. Desorption follows from that by detailed balance. “At once” marks a constant over kT/h, about 10¹³ s⁻¹, where this theory fails and no spread is given. A reaction's rate is how fast an unreacted site is converted for good, if that were its only reaction. A product can fall back until its by-product leaves, or until a further step uses it up, which is assumed to take a second. Only the time that a site spends unreacted is counted, so a rate can exceed that step's. A reaction with no barrier, whose product lies below the bound molecule, is taken straight from the gas, with no wait as that molecule, so its rate is an upper limit. The rate includes the wait for a molecule, so it can't exceed the collisions, and methods that all reach that limit may still differ on the barrier. Tunnelling, other conformers and a weakly bound molecule's free gliding are left out, so the spread isn't the whole error. These are single steps on an ideal face, and not rates of growth.", "celsius": [150, 250, 350], "pressures_Pa": {"precursor": 10}}, "surfaces": {"WC(0001)": {"is": "bare WC(0001), ending in W", "work_function_eV": {"r²SCAN+rVV10": 5.17}}, "SiO₂": {"is": "amorphous SiO₂ with 4.1 OH per nm²", "note": "This is one patch of 1.5 nm² of one glass, whose sites differ from each other and from other patches'. It has strained small rings, and hollows about 5 Å deep.", "slab's_band_edges_from_the_vacuum_eV": {"r²SCAN+rVV10": {"highest_filled": -8.15, "lowest_empty": -1.93}, "HSE06-D3(BJ)": {"highest_filled": -9.09, "lowest_empty": -1.75}}}}, "precursor_on_the_clean_surfaces": {"WC(0001)": {"cell": "0.88 nm², 84 atoms before the gas, 3×3 k-points and 510 eV", "doubts": ["Some of these results are doubtful; see the notes after them."], "whole_molecule": {"held_by": "5 bonds between its Cl and the face's W", "shortest_distances_Å": {"its Cl to the face's W": 2.56}, "its_most_stretched_bond": "Hf–Cl, by 22%", "bader_charge_of_the_bound_molecule_e": -0.7, "binding_energy_eV": {"r²SCAN+rVV10": -2.61, "rev-vdW-DF2": -2.4, "optB88-vdW": -2.35, "spread": "0.26 eV (10%)"}, "vibrations": "calculated", "desorption": {"log10_prefactor_per_second_at_250_C": 17.4, "log10_rate_constant_per_second": {"r²SCAN+rVV10": [-12.4, -6.7, -2.9], "rev-vdW-DF2": [-9.9, -4.7, -1.2], "optB88-vdW": [-9.3, -4.2, -0.7], "spread": [3.1, 2.5, 2.2]}}}, "fastest_reaction_by_r²SCAN+rVV10_at_250_C": {"equation": "HfCl₄ → HfCl₃* + Cl* (one of its paths)", "doubts": ["Some of these results are doubtful; see the notes after them."], "sort": "a reaction in which its Hf–Cl bond parts", "bader_charge_of_the_gas's_atoms_at_its_end_e": -0.64, "reaction_energy_eV": {"r²SCAN+rVV10": -2.86, "rev-vdW-DF2": -2.54, "optB88-vdW": -2.45, "spread": "0.41 eV (14%)"}, "vibrations": "calculated", "notes_on_the_results": {"doubts": ["No barrier was found on the path to its product, so its rate is an upper limit.", "Its path starts from a shallow minimum 0.54 eV above the bound molecule in r²SCAN+rVV10, so a molecule that has settled needs at least that much."]}}, "log10_rate_of_the_fastest_reaction_per_site_per_second": {"r²SCAN+rVV10": [4.2, 4.1, 4.1], "rev-vdW-DF2": [4.2, 4.1, 4.1], "optB88-vdW": [4.2, 4.1, 4.1], "spread": [0.0, 0.0, 0.0]}, "other_reactions": [{"equation": "HfCl₄ → HfCl₃* + Cl* (one of its paths)", "r²SCAN+rVV10": {"top_eV": -2.27, "reaction_energy_eV": -2.77}, "notes_on_the_results": {"doubts": ["At 250 °C its product mostly falls back."]}}], "notes_on_the_results": {"doubts": ["The bound molecule has a bond far longer than in the gas (Hf–Cl, by 22%), so it's only loosely called whole.", "The search for poses also met a reacted state (HfCl₄ → HfCl₂* + Cl* + Cl*) at about -3.0 eV in r²SCAN+rVV10, below the bound molecule and every product on the surface that is given. No path to it is given, so the molecule may be held more firmly than these values and rates suggest."]}}, "SiO₂": {"cell": "1.45 nm², 101 atoms before the gas, 1×1 k-points and 540 eV", "whole_molecule": {"held_by": "2 bonds between its Hf and the face's O and 2 hydrogen bonds between its Cl and the face's H", "shortest_distances_Å": {"its Hf to the face's O": 2.32, "its Cl to the face's H": 2.36}, "its_most_stretched_bond": "Hf–Cl, by 6%", "bader_charge_of_the_bound_molecule_e": -0.04, "binding_energy_eV": {"r²SCAN+rVV10": -1.32, "rev-vdW-DF2": -1.03, "optB88-vdW": -1.28, "HSE06-D3(BJ)": -1.36, "ωB97M-V": -1.44, "spread": "0.41 eV (31%)"}, "vibrations": "calculated", "desorption": {"log10_prefactor_per_second_at_250_C": 17.4, "log10_rate_constant_per_second": {"r²SCAN+rVV10": [3.0, 5.7, 7.6], "rev-vdW-DF2": [6.4, 8.5, 9.9], "optB88-vdW": [3.5, 6.2, 8.0], "HSE06-D3(BJ)": [2.5, 5.4, 7.3], "ωB97M-V": [1.6, 4.6, 6.7], "spread": [4.8, 3.9, 3.2]}}}, "fastest_reaction_by_r²SCAN+rVV10_at_250_C": {"equation": "O–H* + HfCl₄ → O–HfCl₃* + HCl", "sort": "exchange of its Cl with the face's O–H", "lengths_at_its_top_Å": {"O–H, parting": 1.39, "H–Cl, forming": 1.43, "Hf–O, forming": 2.1}, "barrier_eV": {"r²SCAN+rVV10": 0.59, "rev-vdW-DF2": 0.57, "optB88-vdW": 0.59, "HSE06-D3(BJ)": 0.63, "ωB97M-V": 0.72, "spread": "0.15 eV (25%)"}, "top_eV": {"r²SCAN+rVV10": -0.73, "rev-vdW-DF2": -0.47, "optB88-vdW": -0.69, "HSE06-D3(BJ)": -0.73, "ωB97M-V": -0.72, "spread": "0.26 eV (36%)"}, "reaction_energy_with_the_by_product_in_the_gas_eV": {"r²SCAN+rVV10": -0.56, "rev-vdW-DF2": -0.43, "optB88-vdW": -0.59, "HSE06-D3(BJ)": -0.66, "ωB97M-V": -0.67, "spread": "0.24 eV (43%)"}, "desorption_barrier_of_the_by_product_eV": {"r²SCAN+rVV10": 0.5, "rev-vdW-DF2": 0.4, "optB88-vdW": 0.49, "HSE06-D3(BJ)": 0.43, "ωB97M-V": 0.49, "spread": "0.10 eV (20%)"}, "vibrations": "calculated", "log10_prefactor_per_second_at_250_C": 12.5}, "log10_rate_of_the_fastest_reaction_per_site_per_second": {"r²SCAN+rVV10": [4.2, 4.1, 4.0], "rev-vdW-DF2": [4.1, 3.7, 3.1], "optB88-vdW": [4.2, 4.1, 4.0], "HSE06-D3(BJ)": [4.2, 4.1, 4.0], "ωB97M-V": [4.1, 4.1, 4.0], "spread": [0.1, 0.4, 0.9]}}}, "comparison": {"about": "These are calculated steps on ideal slabs, and no forecast of whether or where a film grows, even where the methods agree. A rule that we built on such steps called 22 of 50 published cases of selective deposition rightly (44%), where always saying “no selectivity” gets 25. What follows comes from the same states as the rates above. The precursor's uptake is how often an empty site gains it for at least a second. Where the bound molecule stays that long, every collision is assumed to count, less any that a calculated saddle before that state turns back. Otherwise it's the collisions times the chance of its likeliest reaction that leaves its central atom there. It has a range where a product can fall back or carry that atom off, or where the whole molecule, if it ignored its neighbours, would fill most sites but leaves within a second, as the further step that uses that state up takes a second or no time. Where r²SCAN+rVV10 has a by-product leave within that second, its calculated exit is the further step, and gives no range.", "log10_of_the_precursor's_uptake_on_WC(0001)_over_that_on_SiO₂": {"r²SCAN+rVV10": [0.0, 0.0, 0.0], "rev-vdW-DF2": [0.1, 0.4, 1.0], "optB88-vdW": [0.0, 0.0, 0.1], "spread": [0.1, 0.4, 1.0]}, "at_250_C": "By r²SCAN+rVV10, on WC(0001) the precursor binds by 2.6 eV and stays, and is assumed to be taken up at every collision, which is an upper limit, as any barrier on its way in is left out. On WC(0001) its bound state already has a bond far longer than in the gas, and so is partly reacted. On SiO₂ the precursor is taken up by reacting (O–H* + HfCl₄ → O–HfCl₃* + HCl), at about 10^4 s⁻¹. Its calculated uptake is within tenfold on the two by all 3 methods. It's over 1 s⁻¹ on both by all 3 methods."}, "run_times": {"about": "Measured hours of all the calculations that this pair draws on, most of which other records share. A card is a GPU.", "programs": ["dft", "dft", "PET-MAD-S 1.6.0", "simple-dftd3 1.7"], "r²SCAN+rVV10": {"core_hours": 124.23}, "rev-vdW-DF2": {"core_hours": 18.22}, "optB88-vdW": {"core_hours": 14.18}, "HSE06-D3(BJ)": {"core_hours": 0.09, "card_hours": 0.02}, "ωB97M-V": {"core_hours": 0.2, "card_hours": 0.05}, "searches, and other runs": {"core_hours": 65.7, "card_hours": 0.04}}}